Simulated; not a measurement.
{"formula": "Ba2MgFeO6", "space_group": "Fm-3m", "property": "electric field gradients and quadrupole couplings", "method": {"name": "r²SCAN+U (U = 2.5 eV on Fe)", "program": "dft", "known_error": "In our tests on 74 crystals, none a known magnet or with a U, 83 quadrupole couplings lay typically 10% from the measured ones, but small ones can be far off, and in four salts with nearly degenerate d orbitals Fe's Mössbauer splittings were mostly 1.6 to 3 times too large."}, "notes": ["The gradients are for atoms at rest. Vzz is the tensor's principal value of largest size. A coupling is the size of eQVzz/h, for the isotope's tabulated quadrupole moment Q (Stone, IAEA, INDC(NDS)-0833, 2021).", "The gradients are those of the magnetic state, whose order, uneven filling of the orbitals or slight distortion can give a site a gradient or an asymmetry that the structure's symmetry forbids. Where it makes a site's atoms differ, the largest is given. An NQR line leaves out the hyperfine field of that order, which would split it.", "The remaining notes are on the crystal's structure and ground state.", "r²SCAN+U can choose the wrong magnetic order, or give one to a crystal that really has none."], "caution": "The crystal's structure or ground state is in some doubt; see the notes after the results.", "structure": {"cell": {"a": 7.975}, "sites": [["Ba", "8c", 0.25, 0.25, 0.25], ["Mg", "4a", 0, 0, 0], ["Fe", "4b", 0.5, 0.5, 0.5], ["O", "24e", 0.2655, 0, 0]], "relaxed_in": "r²SCAN+U (U = 2.5 eV on Fe)", "starting_structure": "a calculated one from the Alexandria database"}, "values": {"sites": {"Ba": {"Vzz_1e21_V_per_m2": 0.0}, "Mg": {"Vzz_1e21_V_per_m2": 0.0}, "Fe": {"Vzz_1e21_V_per_m2": 0.0}, "O": {"Vzz_1e21_V_per_m2": 8.68, "asymmetry": 0.0, "Vzz_axis": "along ⟨100⟩ (towards a neighbouring Fe)", "isotope": "17O", "quadrupole_coupling_size_MHz": 5.37, "highest_NQR_line_MHz": 1.61}}}, "ground_state": {"method": "r²SCAN+U", "program": "dft", "energy_above_hull_meV_per_atom": 100, "magnetic_order": "ferromagnetic"}, "notes_on_the_results": {"notes": ["Among the atoms of O, Vzz lies along 3 different directions.", "By Löwdin's projections, O's p orbital along the axis of Vzz holds 1.54 electrons, and the two across it 1.70 each on average. These counts move charge from anions to cations, so they compare only between sites with like neighbours, and to about 0.03 electron. In our tests an imbalance of under 0.2 electron followed the gradient poorly.", "The remaining notes are on the crystal's structure and ground state.", "The Fe ions lie on a symmetry axis and, by a rough count from the net moment, may have their d level partly filled. Uniform strains that split it led to no clearly lower state, but no run started from a Jahn–Teller distortion that alternates from ion to ion. So r²SCAN+U could have missed a gap that needs such a distortion, or an order of the orbitals or charges.", "The electrons with a U may settle in several states, and this is the lowest that a search found in this cell.", "The crystal comes out as a metal with its U, which suits insulators: a U favours moments, and an order of charges or orbitals that would open a gap can be missed."]}, "run_times": {"this_property": ["r²SCAN+U single point with electric field gradients (10 atoms, 15×15×15 k-mesh, spin-polarised): 36 s on 16 vCPUs (AMD EPYC).", "r²SCAN+U single point with electric field gradients (10 atoms, 11×11×11 k-mesh, spin-polarised): 34 s on 4 vCPUs (AMD EPYC).", "r²SCAN+U single point (10 atoms, 1,024 k-points, spin-polarised): 36 s on 4 vCPUs (AMD EPYC).", "Together these used 14 vCPU-minutes."]}}